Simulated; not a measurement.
{"formula": "CeAmV2O8", "space_group": "I-4m2", "property": "magnetic ground state among collinear orders", "method": {"name": "r²SCAN+U (U = 1 eV on Ce and 1 eV on V)", "program": "dft", "known_error": "On oxides and halides of Ce and uranium we have tested it on only two measured magnets, which are too few to give its error."}, "notes": ["The moments are spins alone, and a site's is that within a sphere whose radius is about 0.4 of its atom's shortest bond.", "A label such as V1 counts that element's sites, in the structure's order.", "The values with spin–orbit coupling rest on a further run, with no atom moved and the spins started along c. All the others leave it out. A small change in Ce's spin doesn't show that the coupling matters little.", "The polarisation is averaged over about 0.1 eV.", "Nearly all the compounds of Am from which the hull is built are copies of like elements' compounds, so a missing competing phase is likelier than usual.", "A partly filled 5f shell has several states in r²SCAN, and a calculation can end in one that is up to 0.1 eV per atom above the lowest, with another gap and another ranking of the magnetic orders. In our tests against measurement, r²SCAN bound trivalent americium too weakly, by about 0.8 eV for each Am atom, and tetravalent by 0.4. So it can make americium divalent where it really isn't.", "The moments on americium are the spins alone, without the orbital moment. In trivalent americium, the usual kind, the orbital moment cancels the spin, so americium may really have no moment."], "caution": "Some of these results are doubtful; see the notes after them.", "structure": {"cell": {"a": 7.346, "c": 6.464}, "sites": [["Ce", "2a", 0, 0, 0], ["Am", "2c", 0, 0.5, 0.25], ["V", "2b", 0, 0, 0.5], ["V", "2d", 0, 0.5, 0.75], ["O", "8i", 0.18, 0, 0.6689], ["O", "8i", 0.3205, 0, 0.0812]], "relaxed_in": "r²SCAN+U (U = 1 eV on Ce and 1 eV on V)", "starting_structure": "a guess, made by putting other elements into another crystal's structure, with its cell estimated from like compounds, by learned potentials and a fit to DFT's volumes"}, "values": {"magnetic_order": "ferromagnetic", "kind_of_order_is_decided_in_this_method": false, "net_moment_μB_per_formula_unit": 7.0, "magnetisation_T": 0.47, "site_moments_μB": {"Ce": 0.85, "Am": 5.52, "V1": 0.07}, "spin_polarisation_at_fermi_level_percent": 100, "whole_band_gap_of_the_insulating_spin_eV": 3.62, "with_spin_orbit": {"sizes_of_spin_moments_μB": {"Ce": 0.86, "Am": 5.31}, "net_spin_moment_μB_per_formula_unit": 6.82}, "without_it_on_the_same_k_points": {"sizes_of_spin_moments_μB": {"Ce": 0.85, "Am": 5.52}, "net_spin_moment_μB_per_formula_unit": 7.0}, "list_of_orders": [{"order": "parallel spins", "energy_meV_per_magnetic_atom": 0}, {"order": "spins opposed in all of the Am–Am pairs at 6.10 Å, none at 6.46 Å and half of the Am–Ce pairs at 4.01 Å", "energy_meV_per_magnetic_atom": 2.0}, {"order": "spins opposed in half of the Am–Am pairs at 6.10 Å, none at 6.46 Å and half of the Am–Ce pairs at 4.01 Å", "energy_meV_per_magnetic_atom": 2.1}, {"order": "Am opposed to Ce (spins opposed in none of the Am–Am pairs at 6.10 Å, none at 6.46 Å and all of the Am–Ce pairs at 4.01 Å)", "energy_meV_per_magnetic_atom": 3.2}]}, "ground_state": {"method": "r²SCAN+U", "program": "dft", "energy_above_hull_meV_per_atom": 0}, "notes_on_the_results": {"notes": ["By their coarse meshes of k-points, the list's energies can be several meV off.", "The magnetic order is undecided, since the lowest states are too close to rank with confidence. One of them has opposed spins and no net moment, and the values are for another.", "This is the lowest state found from 15 collinear starts. The list's distances and energies, per Ce or Am atom, are from rougher runs with fewer k-points, on the structure relaxed from parallel spins. With the two compared states relaxed and with the full k-points, the best other state lies 2.0 meV per Ce or Am atom higher. The list leaves out further states, from +2.2 up.", "In its magnetic order, a distortion strains the crystal by up to 0.5% and shifts atoms by up to 0.01 Å, which is averaged out in the structure that is given.", "The electrons with a U may settle in several states, and this is the lowest that a search found in this cell. The moment on Ce is the spin alone, without the orbital moment, which opposes the spin and is usually larger. A run that starts from free atoms' orbitals, with high parallel spins, ends instead in another metallic state. Before DFT's relaxation, which may have begun from a structure that a learned potential had relaxed, that lies 24 meV per atom above the lowest state that a search of the orbitals finds.", "The ground state's Fermi level lies about 0.1 eV above a gap of about 0.4 eV, with 1 electron between them for every 12 atoms, and about 0.1 eV below a gap of about 0.4 eV, with 1 hole between them for every 12 atoms. It is a half-metal, with its gap in the minority spin. r²SCAN puts the filled 5f levels of americium too high and the empty ones too low, which can close a gap, and then makes its magnetic order and spin polarisation unreliable.", "The crystal comes out as a metal with its U, which suits insulators: a U favours moments, and an order of charges or orbitals that would open a gap can be missed."]}}